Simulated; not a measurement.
{"material": "amorphous Sm₀.₇Mg₀.₃O₁.₃₅ on GaN", "family": "amorphous insulators on GaN and silicon carbide", "design": {"channel": "GaN", "host": "Sm", "guest": "Mg", "share": 0.3, "nitrogen": 0}, "what": "one periodic stack of amorphous Sm₀.₇Mg₀.₃O₁.₃₅ and GaN(0001), with two interfaces", "formula": "Ga120Mg14Sm32H18N120O71", "method": "Quenched from the melt with the learned potential PET-MAD, and partly relaxed in r²SCAN (our DFT code) with the channel's inner planes held. The barriers use this stack's line-up, HSE06 edges for the channel, and dielectric-dependent PBE0 edges for the vibrating glass. The channel is two mirrored halves, whose backs are capped with hydrogen and face each other across a gap.", "check_against_measurements": {"summary": "Barriers for holes were compared with 18 photoemission values from three groups, mostly of simple oxides on GaN. A change of insulator within one group's values was 0.63 eV off, against 1.03 eV for predicting no change, but among the metal oxides alone it was hardly better than predicting no change. Barriers for electrons failed the same check (1.6 eV off, no better than no change), and oxynitrides, the interface's own dipole and the other properties are unchecked.", "properties": {"barrier for holes": {"bar": "missed, with an error in a change of 0.63 eV, where 0.5 was allowed and predicting no change gives 1.03", "least_change_taken_as_resolved": "0.65 eV"}}, "failed": {"barrier for electrons": "an error in a change of 1.63 eV, against a bar of 0.50 and 1.60 for predicting no change"}}, "known_limit": "Against 12 measured cases on GaN and SiC, ten of this method's conduction edges were within about 0.8 eV, as often high as low. MgO's was about 3 eV too low, and that of an oxide of Al and Ti 1.5 eV too high. So a change in the barrier for electrons between insulators was no better than predicting none. Where our DFT code holds a lanthanide's 4f shell in the core, it uses pslibrary's PAW files with an added f projector. That projector was set by agreement with VASP, so a repeat in VASP isn't wholly independent.", "caveats": ["The learned potential treated Sm as Y. DFT has Sm with its 4f shell in the core, so the edges leave out any 4f levels.", "By our own rule, a cell is partly crystallised if its cations' strongest Bragg peak is over half a perfect crystal's. Glassy ones have 0.15 to 0.4 of it, and some lie between.", "The hybrid's gaps of these glasses can miss those of real films by about 2 eV either way. Silica's is 9.9 eV against a measured 8.9 (Afanas'ev and Stesmans, 2000), and MgO's barriers on GaN are 2.3 eV for holes and 0.1 for electrons, against a measured 1.2 and 2.8 (Supardan and colleagues, 2019)."], "quench_ps": 13.8, "partly_crystallised": false, "strongest_bragg_peak_of_the_cations": 0.383, "barriers_ev": {"electrons": 1.103, "holes": 1.064}, "r2scan_gap_at_one_k_point_ev": 2.329, "largest_force_left_ev_angstrom": 0.113, "structure_from_learned_potential": {"lattice_angstrom": [[9.567, 5.524, 0.0], [-9.567, 5.524, 0.0], [0.0, 0.0, 46.435]], "sites_fractional": [["Ga", 0.0039, 0.5009, 0.6036], ["Ga", 0.1643, 0.8329, 0.6054], ["Ga", 0.0101, 0.0015, 0.6048], ["Ga", 0.1555, 0.3278, 0.6045], ["Ga", 0.3304, 0.6625, 0.6059], ["Ga", 0.3336, 0.1814, 0.6052], ["Ga", 0.5055, 0.503, 0.6031], ["Ga", 0.6667, 0.8366, 0.6055], ["Ga", 0.4941, 0.9999, 0.6046], ["Ga", 0.662, 0.3304, 0.6016], ["Ga", 0.8367, 0.6774, 0.6053], ["Ga", 0.8303, 0.1668, 0.6041], ["N", 0.1689, 0.6686, 0.5906], ["N", 0.3295, 0.006, 0.5918], ["N", 0.1653, 0.1701, 0.5895], ["N", 0.3305, 0.4964, 0.5917], ["N", 0.4972, 0.8319, 0.5917], ["N", 0.5007, 0.3369, 0.5888], ["N", 0.6698, 0.673, 0.5905], ["N", 0.8368, 0.0009, 0.5919], ["N", 0.6632, 0.1627, 0.5897], ["N", 0.8346, 0.5049, 0.592], ["N", 0.0018, 0.8338, 0.5898], ["N", 0.9944, 0.3325, 0.5895], ["Ga", 0.1675, 0.6675, 0.5486], ["Ga", 0.3325, 0.0011, 0.5493], ["Ga", 0.1666, 0.167, 0.5482], ["Ga", 0.3326, 0.4994, 0.549], ["Ga", 0.4996, 0.8328, 0.5491], ["Ga", 0.4992, 0.3332, 0.5476], ["Ga", 0.6676, 0.6679, 0.5484], ["Ga", 0.8342, 0.9999, 0.5492], ["Ga", 0.6663, 0.1655, 0.548], ["Ga", 0.834, 0.5015, 0.5489], ["Ga", 0.0004, 0.8334, 0.5483], ["Ga", 0.9994, 0.333, 0.548], ["N", 0.0, 0.5, 0.5345], ["N", 0.1667, 0.8333, 0.5345], ["N", 0.0, 0.0, 0.5345], ["N", 0.1667, 0.3333, 0.5345], ["N", 0.3333, 0.6667, 0.5345], ["N", 0.3333, 0.1667, 0.5345], ["N", 0.5, 0.5, 0.5345], ["N", 0.6667, 0.8333, 0.5345], ["N", 0.5, 0.0, 0.5345], ["N", 0.6667, 0.3333, 0.5345], ["N", 0.8333, 0.6667, 0.5345], ["N", 0.8333, 0.1667, 0.5345], ["Ga", 0.0, 0.5, 0.4924], ["Ga", 0.1667, 0.8333, 0.4924], ["Ga", 0.0, 0.0, 0.4924], ["Ga", 0.1667, 0.3333, 0.4924], ["Ga", 0.3333, 0.6667, 0.4924], ["Ga", 0.3333, 0.1667, 0.4924], ["Ga", 0.5, 0.5, 0.4924], ["Ga", 0.6667, 0.8333, 0.4924], ["Ga", 0.5, 0.0, 0.4924], ["Ga", 0.6667, 0.3333, 0.4924], ["Ga", 0.8333, 0.6667, 0.4924], ["Ga", 0.8333, 0.1667, 0.4924], ["N", 0.1667, 0.6667, 0.4786], ["N", 0.3333, 1.0, 0.4786], ["N", 0.1667, 0.1667, 0.4786], ["N", 0.3333, 0.5, 0.4786], ["N", 0.5, 0.8333, 0.4786], ["N", 0.5, 0.3333, 0.4786], ["N", 0.6667, 0.6667, 0.4786], ["N", 0.8333, 1.0, 0.4786], ["N", 0.6667, 0.1667, 0.4786], ["N", 0.8333, 0.5, 0.4786], ["N", 0.0, 0.8333, 0.4786], ["N", 1.0, 0.3333, 0.4786], ["Ga", 0.1667, 0.6667, 0.4364], ["Ga", 0.3333, 1.0, 0.4364], ["Ga", 0.1667, 0.1667, 0.4364], ["Ga", 0.3333, 0.5, 0.4364], ["Ga", 0.5, 0.8333, 0.4364], ["Ga", 0.5, 0.3333, 0.4364], ["Ga", 0.6667, 0.6667, 0.4364], ["Ga", 0.8333, 1.0, 0.4364], ["Ga", 0.6667, 0.1667, 0.4364], ["Ga", 0.8333, 0.5, 0.4364], ["Ga", 0.0, 0.8333, 0.4364], ["Ga", 1.0, 0.3333, 0.4364], ["N", 0.0, 0.5, 0.4227], ["N", 0.1667, 0.8333, 0.4227], ["N", 0.0, 0.0, 0.4227], ["N", 0.1667, 0.3333, 0.4227], ["N", 0.3333, 0.6667, 0.4227], ["N", 0.3333, 0.1667, 0.4227], ["N", 0.5, 0.5, 0.4227], ["N", 0.6667, 0.8333, 0.4227], ["N", 0.5, 0.0, 0.4227], ["N", 0.6667, 0.3333, 0.4227], ["N", 0.8333, 0.6667, 0.4227], ["N", 0.8333, 0.1667, 0.4227], ["Ga", 0.0, 0.5, 0.3805], ["Ga", 0.1667, 0.8333, 0.3805], ["Ga", 0.0, 0.0, 0.3805], ["Ga", 0.1667, 0.3333, 0.3805], ["Ga", 0.3333, 0.6667, 0.3805], ["Ga", 0.3333, 0.1667, 0.3805], ["Ga", 0.5, 0.5, 0.3805], ["Ga", 0.6667, 0.8333, 0.3805], ["Ga", 0.5, 0.0, 0.3805], ["Ga", 0.6667, 0.3333, 0.3805], ["Ga", 0.8333, 0.6667, 0.3805], ["Ga", 0.8333, 0.1667, 0.3805], ["N", 0.1667, 0.6667, 0.3667], ["N", 0.3333, 1.0, 0.3667], ["N", 0.1667, 0.1667, 0.3667], ["N", 0.3333, 0.5, 0.3667], ["N", 0.5, 0.8333, 0.3667], ["N", 0.5, 0.3333, 0.3667], ["N", 0.6667, 0.6667, 0.3667], ["N", 0.8333, 1.0, 0.3667], ["N", 0.6667, 0.1667, 0.3667], ["N", 0.8333, 0.5, 0.3667], ["N", 0.0, 0.8333, 0.3667], ["N", 1.0, 0.3333, 0.3667], ["H", 0.3333, 1.0, 0.3448], ["H", 0.1667, 0.1667, 0.3448], ["H", 0.3333, 0.5, 0.3448], ["H", 0.5, 0.8333, 0.3448], ["H", 0.6667, 0.6667, 0.3448], ["H", 0.6667, 0.1667, 0.3448], ["H", 0.8333, 0.5, 0.3448], ["H", 0.0, 0.8333, 0.3448], ["H", 1.0, 0.3333, 0.3448], ["Ga", 0.003, 0.4947, 0.9971], ["Ga", 0.1663, 0.8305, 0.0003], ["Ga", 0.0012, 0.9982, 0.9994], ["Ga", 0.1694, 0.3301, 0.9989], ["Ga", 0.3386, 0.663, 0.0006], ["Ga", 0.3336, 0.1616, 0.001], ["Ga", 0.5038, 0.4973, 0.0001], ["Ga", 0.6674, 0.8329, 0.9986], ["Ga", 0.4975, 0.9952, 0.004], ["Ga", 0.67, 0.3304, 0.009], ["Ga", 0.8353, 0.6673, 0.9977], ["Ga", 0.8304, 0.1608, 0.9968], ["N", 0.1672, 0.6618, 0.013], ["N", 0.3297, 0.9959, 0.0156], ["N", 0.1686, 0.1651, 0.014], ["N", 0.3359, 0.494, 0.014], ["N", 0.502, 0.8293, 0.015], ["N", 0.5018, 0.3302, 0.0146], ["N", 0.6691, 0.6655, 0.0131], ["N", 0.8338, 0.9989, 0.0129], ["N", 0.6701, 0.1641, 0.0153], ["N", 0.8378, 0.5005, 0.0124], ["N", 0.9989, 0.8294, 0.0137], ["N", 0.9993, 0.3279, 0.0122], ["Ga", 0.1669, 0.6661, 0.0552], ["Ga", 0.3319, 0.9992, 0.0567], ["Ga", 0.1662, 0.1666, 0.0557], ["Ga", 0.3331, 0.4988, 0.0558], ["Ga", 0.5005, 0.8316, 0.0564], ["Ga", 0.4981, 0.3331, 0.0571], ["Ga", 0.6675, 0.6673, 0.0552], ["Ga", 0.8334, 0.9999, 0.055], ["Ga", 0.6681, 0.1646, 0.0573], ["Ga", 0.8372, 0.5035, 0.0561], ["Ga", 0.0, 0.8333, 0.0555], ["Ga", 0.9998, 0.3323, 0.0546], ["N", 0.0, 0.5, 0.0697], ["N", 0.1667, 0.8333, 0.0697], ["N", 0.0, 0.0, 0.0697], ["N", 0.1667, 0.3333, 0.0697], ["N", 0.3333, 0.6667, 0.0697], ["N", 0.3333, 0.1667, 0.0697], ["N", 0.5, 0.5, 0.0697], ["N", 0.6667, 0.8333, 0.0697], ["N", 0.5, 0.0, 0.0697], ["N", 0.6667, 0.3333, 0.0697], ["N", 0.8333, 0.6667, 0.0697], ["N", 0.8333, 0.1667, 0.0697], ["Ga", 0.0, 0.5, 0.1119], ["Ga", 0.1667, 0.8333, 0.1119], ["Ga", 0.0, 0.0, 0.1119], ["Ga", 0.1667, 0.3333, 0.1119], ["Ga", 0.3333, 0.6667, 0.1119], ["Ga", 0.3333, 0.1667, 0.1119], ["Ga", 0.5, 0.5, 0.1119], ["Ga", 0.6667, 0.8333, 0.1119], ["Ga", 0.5, 0.0, 0.1119], ["Ga", 0.6667, 0.3333, 0.1119], ["Ga", 0.8333, 0.6667, 0.1119], ["Ga", 0.8333, 0.1667, 0.1119], ["N", 0.1667, 0.6667, 0.1256], ["N", 0.3333, 1.0, 0.1256], ["N", 0.1667, 0.1667, 0.1256], ["N", 0.3333, 0.5, 0.1256], ["N", 0.5, 0.8333, 0.1256], ["N", 0.5, 0.3333, 0.1256], ["N", 0.6667, 0.6667, 0.1256], ["N", 0.8333, 1.0, 0.1256], ["N", 0.6667, 0.1667, 0.1256], ["N", 0.8333, 0.5, 0.1256], ["N", 0.0, 0.8333, 0.1256], ["N", 1.0, 0.3333, 0.1256], ["Ga", 0.1667, 0.6667, 0.1678], ["Ga", 0.3333, 1.0, 0.1678], ["Ga", 0.1667, 0.1667, 0.1678], ["Ga", 0.3333, 0.5, 0.1678], ["Ga", 0.5, 0.8333, 0.1678], ["Ga", 0.5, 0.3333, 0.1678], ["Ga", 0.6667, 0.6667, 0.1678], ["Ga", 0.8333, 1.0, 0.1678], ["Ga", 0.6667, 0.1667, 0.1678], ["Ga", 0.8333, 0.5, 0.1678], ["Ga", 0.0, 0.8333, 0.1678], ["Ga", 1.0, 0.3333, 0.1678], ["N", 0.0, 0.5, 0.1816], ["N", 0.1667, 0.8333, 0.1816], ["N", 0.0, 0.0, 0.1816], ["N", 0.1667, 0.3333, 0.1816], ["N", 0.3333, 0.6667, 0.1816], ["N", 0.3333, 0.1667, 0.1816], ["N", 0.5, 0.5, 0.1816], ["N", 0.6667, 0.8333, 0.1816], ["N", 0.5, 0.0, 0.1816], ["N", 0.6667, 0.3333, 0.1816], ["N", 0.8333, 0.6667, 0.1816], ["N", 0.8333, 0.1667, 0.1816], ["Ga", 0.0, 0.5, 0.2237], ["Ga", 0.1667, 0.8333, 0.2237], ["Ga", 0.0, 0.0, 0.2237], ["Ga", 0.1667, 0.3333, 0.2237], ["Ga", 0.3333, 0.6667, 0.2237], ["Ga", 0.3333, 0.1667, 0.2237], ["Ga", 0.5, 0.5, 0.2237], ["Ga", 0.6667, 0.8333, 0.2237], ["Ga", 0.5, 0.0, 0.2237], ["Ga", 0.6667, 0.3333, 0.2237], ["Ga", 0.8333, 0.6667, 0.2237], ["Ga", 0.8333, 0.1667, 0.2237], ["N", 0.1667, 0.6667, 0.2375], ["N", 0.3333, 1.0, 0.2375], ["N", 0.1667, 0.1667, 0.2375], ["N", 0.3333, 0.5, 0.2375], ["N", 0.5, 0.8333, 0.2375], ["N", 0.5, 0.3333, 0.2375], ["N", 0.6667, 0.6667, 0.2375], ["N", 0.8333, 1.0, 0.2375], ["N", 0.6667, 0.1667, 0.2375], ["N", 0.8333, 0.5, 0.2375], ["N", 0.0, 0.8333, 0.2375], ["N", 1.0, 0.3333, 0.2375], ["H", 0.3333, 1.0, 0.2595], ["H", 0.1667, 0.1667, 0.2595], ["H", 0.3333, 0.5, 0.2595], ["H", 0.5, 0.8333, 0.2595], ["H", 0.6667, 0.6667, 0.2595], ["H", 0.6667, 0.1667, 0.2595], ["H", 0.8333, 0.5, 0.2595], ["H", 0.0, 0.8333, 0.2595], ["H", 1.0, 0.3333, 0.2595], ["Sm", 0.134, 0.164, 0.7267], ["O", 0.9261, 0.7028, 0.7445], ["O", 0.2139, 0.9368, 0.8551], ["Sm", 0.4039, 0.0848, 0.8271], ["O", 0.1288, 0.6901, 0.7942], ["Sm", 0.69, 0.2654, 0.7861], ["Sm", 0.9833, 0.8309, 0.8452], ["O", 0.3751, 0.3273, 0.9091], ["Mg", 0.5296, 0.4528, 0.8796], ["O", 0.486, 0.2509, 0.7966], ["O", 0.4961, 0.006, 0.966], ["O", 0.4106, 0.8792, 0.8213], ["Mg", 0.6665, 0.6705, 0.9433], ["O", 0.0209, 0.0033, 0.9607], ["Mg", 0.1625, 0.6679, 0.6633], ["O", 0.0088, 0.4855, 0.9574], ["Mg", 0.9173, 0.0926, 0.8743], ["O", 0.3733, 0.8544, 0.9151], ["Sm", 0.8908, 0.5498, 0.8872], ["Sm", 0.2773, 0.0284, 0.6661], ["Sm", 0.5099, 0.3519, 0.7199], ["O", 0.9246, 0.4124, 0.7745], ["O", 0.9278, 0.7783, 0.8007], ["O", 0.8408, 0.3471, 0.6904], ["O", 0.5215, 0.4951, 0.7544], ["O", 0.5258, 0.487, 0.9605], ["O", 0.3102, 0.3655, 0.7088], ["Sm", 0.4785, 0.8251, 0.6722], ["O", 0.6146, 0.045, 0.7653], ["O", 0.6614, 0.8293, 0.959], ["O", 0.5412, 0.1343, 0.9153], ["O", 0.4732, 0.1685, 0.6921], ["O", 0.4811, 0.9956, 0.6443], ["Sm", 0.3586, 0.498, 0.9316], ["Mg", 0.9783, 0.3216, 0.6672], ["Mg", 0.4065, 0.5518, 0.7322], ["O", 0.3065, 0.8777, 0.7559], ["O", 0.7334, 0.5382, 0.6997], ["O", 0.3497, 0.1673, 0.9615], ["Mg", 0.2532, 0.8959, 0.8928], ["O", 0.5245, 0.5177, 0.6424], ["Sm", 0.7661, 0.9813, 0.7351], ["O", 0.2976, 0.6196, 0.7532], ["O", 0.1864, 0.4908, 0.906], ["O", 0.3166, 0.6438, 0.6463], ["Sm", 0.2094, 0.7171, 0.8366], ["Sm", 0.8851, 0.018, 0.6652], ["O", 0.9101, 0.3456, 0.8865], ["Mg", 0.573, 0.4155, 0.8233], ["Sm", 0.0016, 0.8424, 0.9319], ["Sm", 0.8255, 0.4941, 0.6594], ["O", 0.8342, 0.6739, 0.9577], ["O", 0.6714, 0.8453, 0.6462], ["Mg", 0.9271, 0.5866, 0.8027], ["Mg", 0.1046, 0.3983, 0.8668], ["O", 0.9637, 0.0236, 0.7597], ["O", 0.6536, 0.2961, 0.7408], ["Sm", 0.1101, 0.8728, 0.7707], ["Sm", 0.5348, 0.3093, 0.9342], ["O", 0.0395, 0.9982, 0.6437], ["Mg", 0.2301, 0.7214, 0.727], ["Sm", 0.4648, 0.0495, 0.7301], ["O", 0.1705, 0.8325, 0.9604], ["Sm", 0.6833, 0.1978, 0.8788], ["Sm", 0.4626, 0.8331, 0.7789], ["Sm", 0.8661, 0.4666, 0.7292], ["O", 0.6384, 0.8004, 0.7639], ["O", 0.1322, 0.9858, 0.7043], ["Sm", 0.6613, 0.6697, 0.6731], ["O", 0.6253, 0.0018, 0.7029], ["O", 0.1813, 0.5144, 0.8319], ["O", 0.8736, 0.9476, 0.8441], ["O", 0.9653, 0.1661, 0.7013], ["Sm", 0.1424, 0.4761, 0.7851], ["O", 0.3333, 0.1639, 0.7433], ["Mg", 0.18, 0.1574, 0.941], ["O", 0.637, 0.1914, 0.834], ["O", 0.1771, 0.3235, 0.9587], ["Sm", 0.3252, 0.4227, 0.6631], ["O", 0.7306, 0.4894, 0.7962], ["O", 0.8635, 0.762, 0.8889], ["O", 0.3466, 0.6442, 0.9617], ["O", 0.3304, 0.2211, 0.6437], ["O", 0.1756, 0.2942, 0.7789], ["O", 0.056, 0.6287, 0.7018], ["O", 0.1249, 0.3184, 0.6441], ["O", 0.4263, 0.2764, 0.8532], ["Sm", 0.0266, 0.1036, 0.8045], ["O", 0.5596, 0.6299, 0.9063], ["Sm", 0.2291, 0.173, 0.8773], ["Sm", 0.7298, 0.6635, 0.7701], ["O", 0.8257, 0.164, 0.6443], ["O", 0.8076, 0.1566, 0.9574], ["O", 0.2108, 0.0226, 0.9134], ["O", 0.8418, 0.6899, 0.6464], ["O", 0.4738, 0.6416, 0.6948], ["Sm", 0.1946, 0.6672, 0.9358], ["Mg", 0.332, 0.2512, 0.7788], ["Mg", 0.3484, 0.9993, 0.9433], ["O", 0.1895, 0.0523, 0.8034], ["O", 0.1594, 0.8216, 0.6451], ["O", 0.0557, 0.1643, 0.9067], ["O", 0.8112, 0.8544, 0.701], ["O", 0.6124, 0.5836, 0.8469], ["O", 0.6724, 0.41, 0.8962], ["Sm", 0.6502, 0.1652, 0.6703], ["O", 0.0844, 0.2208, 0.8496], ["O", 0.0815, 0.7205, 0.9036], ["Sm", 0.9678, 0.7811, 0.6989], ["O", 0.012, 0.4982, 0.6439], ["Sm", 0.9912, 0.3011, 0.9317], ["Sm", 0.6044, 0.9649, 0.9334], ["Sm", 0.6835, 0.7732, 0.871], ["O", 0.9705, 0.6225, 0.8451], ["O", 0.6582, 0.3215, 0.6408], ["O", 0.7215, 0.0134, 0.8892], ["O", 0.3273, 0.8525, 0.6963]]}, "structure_after_r2scan": {"lattice_angstrom": [[9.567, 5.524, 0.0], [-9.567, 5.524, 0.0], [0.0, 0.0, 46.435]], "sites_fractional": [["Ga", 0.0041, 0.5017, 0.6018], ["Ga", 0.1641, 0.8334, 0.6055], ["Ga", 0.0132, 0.0028, 0.604], ["Ga", 0.1559, 0.3284, 0.6036], ["Ga", 0.3318, 0.6634, 0.6049], ["Ga", 0.3349, 0.1849, 0.6039], ["Ga", 0.5081, 0.5048, 0.6029], ["Ga", 0.6688, 0.8411, 0.6054], ["Ga", 0.4942, 0.0018, 0.604], ["Ga", 0.6604, 0.3288, 0.6005], ["Ga", 0.8373, 0.6821, 0.604], ["Ga", 0.8325, 0.169, 0.6031], ["N", 0.1704, 0.6707, 0.5902], ["N", 0.3287, 0.0072, 0.5917], ["N", 0.1661, 0.1715, 0.5886], ["N", 0.3323, 0.4971, 0.5914], ["N", 0.498, 0.8339, 0.5915], ["N", 0.502, 0.3395, 0.5879], ["N", 0.67, 0.6765, 0.59], ["N", 0.8399, 0.0031, 0.5915], ["N", 0.6639, 0.1627, 0.5891], ["N", 0.8335, 0.5062, 0.5918], ["N", 0.0041, 0.8354, 0.5891], ["N", 0.9957, 0.3341, 0.5885], ["Ga", 0.168, 0.6682, 0.5483], ["Ga", 0.3321, 0.0011, 0.5492], ["Ga", 0.1665, 0.1671, 0.5477], ["Ga", 0.3328, 0.4993, 0.5489], ["Ga", 0.4999, 0.8332, 0.549], ["Ga", 0.4992, 0.3337, 0.5471], ["Ga", 0.6674, 0.6684, 0.5483], ["Ga", 0.8346, 0.0, 0.549], ["Ga", 0.6663, 0.1653, 0.5477], ["Ga", 0.8337, 0.5017, 0.5487], ["Ga", 0.001, 0.8338, 0.5479], ["Ga", 0.9996, 0.333, 0.5474], ["N", 0.0, 0.5, 0.5345], ["N", 0.1667, 0.8333, 0.5345], ["N", 0.0, 0.0, 0.5345], ["N", 0.1667, 0.3333, 0.5345], ["N", 0.3333, 0.6667, 0.5345], ["N", 0.3333, 0.1667, 0.5345], ["N", 0.5, 0.5, 0.5345], ["N", 0.6667, 0.8333, 0.5345], ["N", 0.5, 0.0, 0.5345], ["N", 0.6667, 0.3333, 0.5345], ["N", 0.8333, 0.6667, 0.5345], ["N", 0.8333, 0.1667, 0.5345], ["Ga", 0.0, 0.5, 0.4924], ["Ga", 0.1667, 0.8333, 0.4924], ["Ga", 0.0, 0.0, 0.4924], ["Ga", 0.1667, 0.3333, 0.4924], ["Ga", 0.3333, 0.6667, 0.4924], ["Ga", 0.3333, 0.1667, 0.4924], ["Ga", 0.5, 0.5, 0.4924], ["Ga", 0.6667, 0.8333, 0.4924], ["Ga", 0.5, 0.0, 0.4924], ["Ga", 0.6667, 0.3333, 0.4924], ["Ga", 0.8333, 0.6667, 0.4924], ["Ga", 0.8333, 0.1667, 0.4924], ["N", 0.1667, 0.6667, 0.4786], ["N", 0.3333, 1.0, 0.4786], ["N", 0.1667, 0.1667, 0.4786], ["N", 0.3333, 0.5, 0.4786], ["N", 0.5, 0.8333, 0.4786], ["N", 0.5, 0.3333, 0.4786], ["N", 0.6667, 0.6667, 0.4786], ["N", 0.8333, 1.0, 0.4786], ["N", 0.6667, 0.1667, 0.4786], ["N", 0.8333, 0.5, 0.4786], ["N", 0.0, 0.8333, 0.4786], ["N", 1.0, 0.3333, 0.4786], ["Ga", 0.1667, 0.6667, 0.4364], ["Ga", 0.3333, 1.0, 0.4364], ["Ga", 0.1667, 0.1667, 0.4364], ["Ga", 0.3333, 0.5, 0.4364], ["Ga", 0.5, 0.8333, 0.4364], ["Ga", 0.5, 0.3333, 0.4364], ["Ga", 0.6667, 0.6667, 0.4364], ["Ga", 0.8333, 1.0, 0.4364], ["Ga", 0.6667, 0.1667, 0.4364], ["Ga", 0.8333, 0.5, 0.4364], ["Ga", 0.0, 0.8333, 0.4364], ["Ga", 1.0, 0.3333, 0.4364], ["N", 0.0, 0.5, 0.4227], ["N", 0.1667, 0.8333, 0.4227], ["N", 0.0, 0.0, 0.4227], ["N", 0.1667, 0.3333, 0.4227], ["N", 0.3333, 0.6667, 0.4227], ["N", 0.3333, 0.1667, 0.4227], ["N", 0.5, 0.5, 0.4227], ["N", 0.6667, 0.8333, 0.4227], ["N", 0.5, 0.0, 0.4227], ["N", 0.6667, 0.3333, 0.4227], ["N", 0.8333, 0.6667, 0.4227], ["N", 0.8333, 0.1667, 0.4227], ["Ga", 0.0, 0.5, 0.3805], ["Ga", 0.1667, 0.8333, 0.3805], ["Ga", 0.0, 0.0, 0.3805], ["Ga", 0.1667, 0.3333, 0.3805], ["Ga", 0.3333, 0.6667, 0.3805], ["Ga", 0.3333, 0.1667, 0.3805], ["Ga", 0.5, 0.5, 0.3805], ["Ga", 0.6667, 0.8333, 0.3805], ["Ga", 0.5, 0.0, 0.3805], ["Ga", 0.6667, 0.3333, 0.3805], ["Ga", 0.8333, 0.6667, 0.3805], ["Ga", 0.8333, 0.1667, 0.3805], ["N", 0.1667, 0.6667, 0.3667], ["N", 0.3333, 1.0, 0.3667], ["N", 0.1667, 0.1667, 0.3667], ["N", 0.3333, 0.5, 0.3667], ["N", 0.5, 0.8333, 0.3667], ["N", 0.5, 0.3333, 0.3667], ["N", 0.6667, 0.6667, 0.3667], ["N", 0.8333, 1.0, 0.3667], ["N", 0.6667, 0.1667, 0.3667], ["N", 0.8333, 0.5, 0.3667], ["N", 0.0, 0.8333, 0.3667], ["N", 1.0, 0.3333, 0.3667], ["H", 0.3333, 1.0, 0.3448], ["H", 0.1667, 0.1667, 0.3448], ["H", 0.3333, 0.5, 0.3448], ["H", 0.5, 0.8333, 0.3448], ["H", 0.6667, 0.6667, 0.3448], ["H", 0.6667, 0.1667, 0.3448], ["H", 0.8333, 0.5, 0.3448], ["H", 0.0, 0.8333, 0.3448], ["H", 1.0, 0.3333, 0.3448], ["Ga", 0.0005, 0.4916, 0.9976], ["Ga", 0.1581, 0.8217, 0.002], ["Ga", 0.0011, 0.9994, 0.0009], ["Ga", 0.1674, 0.3304, 0.9996], ["Ga", 0.3387, 0.667, 0.9994], ["Ga", 0.3306, 0.1665, 0.0048], ["Ga", 0.505, 0.497, 0.0003], ["Ga", 0.6681, 0.8318, 0.9984], ["Ga", 0.4978, 0.9995, 0.0016], ["Ga", 0.6701, 0.3329, 0.0097], ["Ga", 0.8356, 0.6681, 0.9976], ["Ga", 0.8269, 0.1587, 0.9973], ["N", 0.1661, 0.658, 0.0136], ["N", 0.3273, 0.9939, 0.0149], ["N", 0.1653, 0.1675, 0.0159], ["N", 0.3368, 0.4978, 0.0132], ["N", 0.5029, 0.8346, 0.0138], ["N", 0.5024, 0.3322, 0.0161], ["N", 0.6693, 0.6656, 0.0134], ["N", 0.8317, 0.9977, 0.0134], ["N", 0.6669, 0.1643, 0.015], ["N", 0.8382, 0.5018, 0.0129], ["N", 0.9966, 0.8292, 0.0146], ["N", 0.9965, 0.3253, 0.0127], ["Ga", 0.167, 0.665, 0.0555], ["Ga", 0.3322, 0.9983, 0.0565], ["Ga", 0.165, 0.167, 0.0568], ["Ga", 0.3333, 0.4996, 0.0553], ["Ga", 0.5007, 0.8327, 0.0556], ["Ga", 0.4989, 0.3341, 0.0578], ["Ga", 0.6677, 0.6676, 0.0552], ["Ga", 0.8327, 0.9996, 0.0551], ["Ga", 0.6674, 0.1639, 0.0571], ["Ga", 0.8376, 0.5042, 0.0561], ["Ga", 0.9992, 0.8332, 0.056], ["Ga", 0.9993, 0.3318, 0.0548], ["N", 0.0, 0.5, 0.0697], ["N", 0.1667, 0.8333, 0.0697], ["N", 0.0, 0.0, 0.0697], ["N", 0.1667, 0.3333, 0.0697], ["N", 0.3333, 0.6667, 0.0697], ["N", 0.3333, 0.1667, 0.0697], ["N", 0.5, 0.5, 0.0697], ["N", 0.6667, 0.8333, 0.0697], ["N", 0.5, 0.0, 0.0697], ["N", 0.6667, 0.3333, 0.0697], ["N", 0.8333, 0.6667, 0.0697], ["N", 0.8333, 0.1667, 0.0697], ["Ga", 0.0, 0.5, 0.1119], ["Ga", 0.1667, 0.8333, 0.1119], ["Ga", 0.0, 0.0, 0.1119], ["Ga", 0.1667, 0.3333, 0.1119], ["Ga", 0.3333, 0.6667, 0.1119], ["Ga", 0.3333, 0.1667, 0.1119], ["Ga", 0.5, 0.5, 0.1119], ["Ga", 0.6667, 0.8333, 0.1119], ["Ga", 0.5, 0.0, 0.1119], ["Ga", 0.6667, 0.3333, 0.1119], ["Ga", 0.8333, 0.6667, 0.1119], ["Ga", 0.8333, 0.1667, 0.1119], ["N", 0.1667, 0.6667, 0.1256], ["N", 0.3333, 1.0, 0.1256], ["N", 0.1667, 0.1667, 0.1256], ["N", 0.3333, 0.5, 0.1256], ["N", 0.5, 0.8333, 0.1256], ["N", 0.5, 0.3333, 0.1256], ["N", 0.6667, 0.6667, 0.1256], ["N", 0.8333, 1.0, 0.1256], ["N", 0.6667, 0.1667, 0.1256], ["N", 0.8333, 0.5, 0.1256], ["N", 0.0, 0.8333, 0.1256], ["N", 1.0, 0.3333, 0.1256], ["Ga", 0.1667, 0.6667, 0.1678], ["Ga", 0.3333, 1.0, 0.1678], ["Ga", 0.1667, 0.1667, 0.1678], ["Ga", 0.3333, 0.5, 0.1678], ["Ga", 0.5, 0.8333, 0.1678], ["Ga", 0.5, 0.3333, 0.1678], ["Ga", 0.6667, 0.6667, 0.1678], ["Ga", 0.8333, 1.0, 0.1678], ["Ga", 0.6667, 0.1667, 0.1678], ["Ga", 0.8333, 0.5, 0.1678], ["Ga", 0.0, 0.8333, 0.1678], ["Ga", 1.0, 0.3333, 0.1678], ["N", 0.0, 0.5, 0.1816], ["N", 0.1667, 0.8333, 0.1816], ["N", 0.0, 0.0, 0.1816], ["N", 0.1667, 0.3333, 0.1816], ["N", 0.3333, 0.6667, 0.1816], ["N", 0.3333, 0.1667, 0.1816], ["N", 0.5, 0.5, 0.1816], ["N", 0.6667, 0.8333, 0.1816], ["N", 0.5, 0.0, 0.1816], ["N", 0.6667, 0.3333, 0.1816], ["N", 0.8333, 0.6667, 0.1816], ["N", 0.8333, 0.1667, 0.1816], ["Ga", 0.0, 0.5, 0.2237], ["Ga", 0.1667, 0.8333, 0.2237], ["Ga", 0.0, 0.0, 0.2237], ["Ga", 0.1667, 0.3333, 0.2237], ["Ga", 0.3333, 0.6667, 0.2237], ["Ga", 0.3333, 0.1667, 0.2237], ["Ga", 0.5, 0.5, 0.2237], ["Ga", 0.6667, 0.8333, 0.2237], ["Ga", 0.5, 0.0, 0.2237], ["Ga", 0.6667, 0.3333, 0.2237], ["Ga", 0.8333, 0.6667, 0.2237], ["Ga", 0.8333, 0.1667, 0.2237], ["N", 0.1667, 0.6667, 0.2375], ["N", 0.3333, 1.0, 0.2375], ["N", 0.1667, 0.1667, 0.2375], ["N", 0.3333, 0.5, 0.2375], ["N", 0.5, 0.8333, 0.2375], ["N", 0.5, 0.3333, 0.2375], ["N", 0.6667, 0.6667, 0.2375], ["N", 0.8333, 1.0, 0.2375], ["N", 0.6667, 0.1667, 0.2375], ["N", 0.8333, 0.5, 0.2375], ["N", 0.0, 0.8333, 0.2375], ["N", 1.0, 0.3333, 0.2375], ["H", 0.3333, 1.0, 0.2595], ["H", 0.1667, 0.1667, 0.2595], ["H", 0.3333, 0.5, 0.2595], ["H", 0.5, 0.8333, 0.2595], ["H", 0.6667, 0.6667, 0.2595], ["H", 0.6667, 0.1667, 0.2595], ["H", 0.8333, 0.5, 0.2595], ["H", 0.0, 0.8333, 0.2595], ["H", 1.0, 0.3333, 0.2595], ["Sm", 0.1418, 0.1923, 0.7288], ["O", 0.9535, 0.714, 0.7411], ["O", 0.2388, 0.9646, 0.8608], ["Sm", 0.4058, 0.09, 0.8264], ["O", 0.1801, 0.7007, 0.8016], ["Sm", 0.7119, 0.2738, 0.7859], ["Sm", 0.0124, 0.8524, 0.8417], ["O", 0.3812, 0.3216, 0.9115], ["Mg", 0.5381, 0.4417, 0.8825], ["O", 0.5002, 0.2625, 0.7952], ["O", 0.488, 0.0243, 0.963], ["O", 0.4381, 0.8949, 0.8292], ["Mg", 0.6711, 0.6599, 0.9437], ["O", 0.0273, 0.0128, 0.9629], ["Mg", 0.1596, 0.658, 0.6609], ["O", 0.9997, 0.4722, 0.9586], ["Mg", 0.9194, 0.0822, 0.8756], ["O", 0.3693, 0.8018, 0.9033], ["Sm", 0.8676, 0.5688, 0.8825], ["Sm", 0.2846, 0.0387, 0.665], ["Sm", 0.5281, 0.3697, 0.7167], ["O", 0.9501, 0.4262, 0.7753], ["O", 0.947, 0.7821, 0.7968], ["O", 0.8443, 0.3584, 0.6883], ["O", 0.52, 0.4906, 0.7561], ["O", 0.533, 0.4815, 0.9615], ["O", 0.3254, 0.3821, 0.7094], ["Sm", 0.4732, 0.83, 0.6731], ["O", 0.6151, 0.0421, 0.7679], ["O", 0.6615, 0.8175, 0.959], ["O", 0.5092, 0.0968, 0.908], ["O", 0.4769, 0.1783, 0.6917], ["O", 0.4755, 0.9992, 0.6433], ["Sm", 0.3661, 0.5043, 0.9324], ["Mg", 0.9833, 0.3335, 0.666], ["Mg", 0.4201, 0.5685, 0.7342], ["O", 0.3035, 0.8836, 0.7577], ["O", 0.7458, 0.5532, 0.6999], ["O", 0.3397, 0.1772, 0.9659], ["Mg", 0.3206, 0.946, 0.8966], ["O", 0.535, 0.5246, 0.6419], ["Sm", 0.7568, 0.9733, 0.7387], ["O", 0.3017, 0.6277, 0.7526], ["O", 0.1823, 0.4745, 0.9069], ["O", 0.3165, 0.6408, 0.6452], ["Sm", 0.2371, 0.7219, 0.8498], ["Sm", 0.907, 0.0379, 0.6657], ["O", 0.915, 0.3352, 0.8863], ["Mg", 0.6093, 0.4064, 0.8265], ["Sm", 0.0003, 0.8573, 0.9293], ["Sm", 0.8176, 0.4969, 0.6564], ["O", 0.8422, 0.6772, 0.9579], ["O", 0.6763, 0.8614, 0.6456], ["Mg", 0.9636, 0.6067, 0.8014], ["Mg", 0.105, 0.3944, 0.8687], ["O", 0.9691, 0.0298, 0.7609], ["O", 0.666, 0.3031, 0.7396], ["Sm", 0.1211, 0.919, 0.7651], ["Sm", 0.5333, 0.2759, 0.937], ["O", 0.0541, 0.0013, 0.6425], ["Mg", 0.2342, 0.7303, 0.7279], ["Sm", 0.4683, 0.0605, 0.7325], ["O", 0.155, 0.8152, 0.9623], ["Sm", 0.6894, 0.1923, 0.8778], ["Sm", 0.4464, 0.8276, 0.7839], ["Sm", 0.8905, 0.4778, 0.7289], ["O", 0.6237, 0.7845, 0.7646], ["O", 0.1346, 0.0036, 0.7048], ["Sm", 0.6703, 0.6878, 0.6738], ["O", 0.6281, 0.0021, 0.7044], ["O", 0.2166, 0.5207, 0.838], ["O", 0.8734, 0.9518, 0.8413], ["O", 0.9886, 0.2068, 0.6987], ["Sm", 0.1678, 0.4942, 0.7899], ["O", 0.331, 0.1656, 0.7455], ["Mg", 0.1839, 0.1656, 0.9426], ["O", 0.659, 0.2398, 0.8341], ["O", 0.1771, 0.3276, 0.9597], ["Sm", 0.3267, 0.4289, 0.6627], ["O", 0.7563, 0.5009, 0.795], ["O", 0.8741, 0.7883, 0.8871], ["O", 0.3569, 0.6734, 0.9602], ["O", 0.3369, 0.235, 0.6417], ["O", 0.1974, 0.3063, 0.7778], ["O", 0.076, 0.6268, 0.6997], ["O", 0.1205, 0.313, 0.6426], ["O", 0.4376, 0.2875, 0.8531], ["Sm", 0.0356, 0.1261, 0.8066], ["O", 0.5712, 0.6239, 0.9059], ["Sm", 0.2373, 0.1695, 0.8782], ["Sm", 0.7487, 0.6665, 0.7685], ["O", 0.8309, 0.173, 0.6428], ["O", 0.7895, 0.1443, 0.9586], ["O", 0.2281, 0.0263, 0.919], ["O", 0.849, 0.7063, 0.6443], ["O", 0.478, 0.6509, 0.696], ["Sm", 0.1734, 0.6532, 0.9328], ["Mg", 0.3808, 0.3102, 0.7752], ["Mg", 0.3056, 0.9958, 0.9548], ["O", 0.1754, 0.0419, 0.8095], ["O", 0.1566, 0.816, 0.6453], ["O", 0.0488, 0.1345, 0.9088], ["O", 0.8271, 0.8699, 0.7018], ["O", 0.6737, 0.5712, 0.8529], ["O", 0.6715, 0.386, 0.8998], ["Sm", 0.657, 0.1661, 0.6712], ["O", 0.0855, 0.2214, 0.8523], ["O", 0.0766, 0.7248, 0.9007], ["Sm", 0.9896, 0.7905, 0.6936], ["O", 0.0101, 0.4978, 0.6416], ["Sm", 0.9787, 0.2832, 0.932], ["Sm", 0.5743, 0.9282, 0.9313], ["Sm", 0.6845, 0.7732, 0.8682], ["O", 0.9913, 0.6347, 0.8433], ["O", 0.6464, 0.3146, 0.6393], ["O", 0.724, 0.0006, 0.8901], ["O", 0.3285, 0.8722, 0.6982]]}, "definitions": "The barrier for holes is the channel's valence edge less the insulator's, and that for electrons is the insulator's conduction edge less the channel's. By our own rule, the glass's valence edge passes over one filled level for every 20 anions, which in oxides usually puts it 0.2 to 0.7 eV under the highest, and with nitrogen can put it further. Its conduction edge passes over up to as many empty levels that are spread over fewer than ten atoms.", "run_times": ["r²SCAN and HSE06 on the channel's crystal in our DFT code (4 atoms): 11 s on 16 vCPUs (Intel Xeon).", "melt, quench and vibrations of the glass with PET-MAD, 6 runs (101 atoms): 1,497 to 2,161 s each on 4 vCPUs (AMD EPYC).", "r²SCAN relaxation of the glass in our DFT code, 6 runs (101 atoms): 133 to 347 s each on 16 vCPUs (Intel Xeon).", "levels of the glass in our DFT code, once with HSE06 and twice with dielectric-dependent PBE0, 6 runs (101 atoms): 343 to 809 s each on 16 vCPUs (Intel Xeon).", "melt and quench of the insulator on the channel with PET-MAD, 10 runs (285 atoms): 1,226 to 1,801 s each on 16 vCPUs (AMD EPYC, Intel Xeon).", "r²SCAN relaxation of the stack in our DFT code, 10 runs (375 atoms): 490 to 1,207 s each on 16 vCPUs (Intel Xeon)."]}